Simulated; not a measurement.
{"material": "Zr₅Pb₃ on 6H-SiC(0001)", "family": "contacts to silicon carbide", "design": {"semiconductor": "6H-SiC", "face": "(0001)", "contact": "Zr5Pb3"}, "name": "Zr₅Pb₃ on 6H-SiC(0001)", "semiconductor": "6H-SiC", "semiconductor_face": "(0001)", "contact": "Zr5Pb3", "contact_structure": "relaxed from COD 1522609", "contact_space_group": "P6_3/mcm", "spin": "none, so any magnetic order is left out", "terminating_element": null, "segregated_element": null, "method": "Periodic cells of alternating semiconductor and contact, each with two interfaces and its own orientation of the contact, which takes the strain. The learned potential PET-MAD chose each cell's endings and arrangement. Our DFT code then relaxed all but the semiconductor's middle in r²SCAN (PAW, 480 eV). The potential searched the cell twice, on slabs with 6 and with 12 Å of the contact, and the first structure was kept unless the second was over 0.02 J/m² lower by that potential. A barrier joins r²SCAN's Fermi level to the bulk's HSE06 band edges through the electrostatic potential in that middle, with spin–orbit coupling in the valence edge. It is the named face's, and the interface energy is the mean of that face's and the opposite one's. The interface energy is against the bulk semiconductor and the strained contact, whose strain energy is the learned potential's, at the chemical potentials given, which are in the middle of any range that is left free, and against the pure element for any added atoms. That with no reservoir has each cell at the potentials that favour it least, of those that the two crystals allow. A relaxation has settled once its forces are under 0.12 eV/Å and the next step promises under 0.03 eV, or once they are under 0.35 eV/Å and two steps have gained under 0.03 eV.", "check_against_measurements": {"summary": "This method failed its comparison with measurements on such contacts. Against 8 published barriers of cleanly laid or reacted contacts on bare 6H-SiC, it was 0.39 eV off (root mean square), and 0.18 eV too high on average. Seven more, on oxygen-covered 3C-SiC, were 0.71 eV too low. Over all 15, the difference between two contacts was 0.51 eV off, which is worse than the 0.41 eV of predicting none, and had the right sign in only 12 of 23 pairs that differ by 0.2 eV or more. Most compounds, and interface energies, are unchecked. The calculated gaps are 0.11 to 0.14 eV under the measured ones in Hara's thesis (Kyoto University). So these values are this method's, and aren't known to be a real contact's.", "properties": {}}, "notes": ["with one cell, the barrier is that of the arrangement found, and another search could give a different one", "on this polar face the barrier is rough, as the potential's slope in the semiconductor's middle is followed in a straight line to the face", "every interface is clean and at 0 K; the search lets the outer 3 to 4 Å of each crystal mix, which for a reactive metal can take up most or all of the contact, as that may be only 11 Å thick", "the search is short and can miss the lowest arrangement, and the barriers have no image lowering or band bending", "the k-mesh is shifted to leave out the zone's centre, so states at a band's very edge aren't sampled; a negative barrier means that the Fermi level lies in the band, and its size is rough", "VASP supplied the band edges' small steps from the k-mesh to the true extrema, and the spin–orbit shift", "the search could add or remove outer atoms, so the element that meets the contact needn't be the one that usually ends this face"], "electron_barrier_eV": 0.87, "hole_barrier_eV": 2.04, "hse06_band_gap_eV": 2.91, "interface_energy_J_per_m2": 0.85, "interface_energy_with_no_reservoir_J_per_m2": 0.97, "values_are": "means over the cells", "cells_without_a_result": 0, "barrier_standard_error_eV": 0.27, "barrier_standard_error_is": "from the 0.27 eV by which such a contact's cells usually scatter", "chemical_potentials_against_the_elements_eV": {"Si": -0.36, "C": -0.36, "Zr": -0.31, "Pb": -0.51}, "cells": [{"contact_face": "(0001)", "contact_strains_percent": [-5.6, -5.6], "area_angstrom2": 57.4, "formula": "C63Pb17Si64Zr30", "electron_barrier_eV": 0.87, "hole_barrier_eV": 2.04, "interface_energy_J_per_m2": 0.85, "rough_electron_barrier_at_the_opposite_face_eV": 1.1, "k_mesh": [4, 4, 1], "largest_force_eV_per_angstrom": 0.09, "relaxation_settled": true, "thickest_mixed_layer_angstrom": 1.2, "contact_atoms": 47, "contact_atoms_over_3.6_angstrom_from_the_semiconductors": 30, "structure_from_the_learned_potential": {"lattice_angstrom": [[-1.538, 7.993, 0.0], [-6.153, -5.329, 0.0], [-3.199, -2.449, 41.807]], "species": ["Zr", "Zr", "Pb", "Pb", "Pb", "Pb", "Zr", "Zr", "Zr", "Zr", "Zr", "C", "C", "C", "C", "C", "C", "C", "Si", "Si", "Si", "Si", "Si", "Si", "Si", "C", "C", "C", "C", "C", "C", "C", "Si", "Si", "Si", "Si", "Si", "Si", "Si", "C", "C", "C", "C", "C", "C", "C", "Si", "Si", "Si", "Si", "Si", "Si", "Si", "C", "C", "C", "C", "C", "C", "C", "Si", "Si", "Si", "Si", "Si", "Si", "Si", "C", "C", "C", "C", "C", "C", "C", "Si", "Si", "Si", "Si", "Si", "Si", "Si", "C", "C", "C", "C", "C", "C", "C", "Si", "Si", "Si", "Si", "Si", "Si", "Si", "C", "C", "C", "C", "C", "C", "C", "Si", "Si", "Si", "Si", "Si", "Si", "Si", "C", "C", "C", "C", "C", "C", "C", "Si", "Si", "Si", "Si", "Si", "Si", "Si", "C", "C", "C", "C", "C", "C", "C", "Si", "Si", "Si", "Si", "Si", "Si", "Si", "Zr", "Zr", "Zr", "Zr", "Pb", "Zr", "Si", "Pb", "Pb", "Pb", "Zr", "Zr", "Zr", "Zr", "Zr", "Zr", "Pb", "Pb", "Pb", "Zr", "Zr", "Zr", "Zr", "Pb", "Zr", "Pb", "Pb", "Zr", "Zr", "Zr", "Zr", "Zr", "Pb", "Pb", "Pb", "Zr", "Zr"], "cartesian_positions_angstrom": [[-3.084, 1.743, -15.38], [-4.631, -2.674, -15.341], [-1.496, 6.236, -14.77], [-2.916, -0.765, -13.808], [-5.312, 2.921, -13.777], [-0.983, 3.174, -13.814], [-3.07, 1.761, -12.18], [-2.995, 5.101, -12.186], [-0.228, 0.038, -12.197], [-5.995, 0.183, -12.199], [-4.618, -2.661, -11.987], [-1.54, 6.216, -10.483], [-1.591, 0.891, -10.417], [-4.584, 0.93, -10.416], [-3.054, 3.503, -10.417], [-6.258, 3.589, -10.407], [-6.072, -1.707, -10.409], [-3.058, -1.884, -10.407], [-1.584, -0.913, -9.803], [-6.152, 1.827, -9.804], [-1.494, 4.412, -9.801], [-6.225, -3.503, -9.754], [-4.626, 4.352, -9.756], [-4.537, -0.854, -9.752], [-3.078, 1.774, -9.636], [-6.161, 1.778, -7.897], [-1.538, -0.896, -7.896], [-1.534, 4.445, -7.896], [-6.172, -3.534, -7.863], [-4.624, 4.416, -7.865], [-4.591, -0.884, -7.863], [-3.078, 1.776, -7.798], [-6.149, 0.003, -7.254], [-3.077, 5.322, -7.254], [-0.006, 0.002, -7.255], [-4.616, -2.666, -7.24], [-1.535, 2.682, -7.212], [-3.064, -0.013, -7.213], [-4.634, 2.658, -7.214], [-4.616, -2.665, -5.348], [-6.153, 0.001, -5.357], [-3.072, -0.004, -5.334], [-4.622, 2.661, -5.334], [-0.003, 0.0, -5.357], [-1.539, 2.671, -5.333], [-3.078, 5.327, -5.357], [-6.153, -3.553, -4.718], [-1.538, 4.446, -4.717], [-4.616, -0.89, -4.719], [-6.159, 1.775, -4.717], [-1.535, -0.892, -4.717], [-3.078, 1.776, -4.713], [-4.616, 4.441, -4.719], [-6.153, -3.553, -2.831], [-1.538, 4.441, -2.831], [-4.615, -0.888, -2.831], [-6.153, 1.776, -2.831], [-1.538, -0.888, -2.831], [-3.077, 1.776, -2.831], [-4.615, 4.441, -2.831], [-1.538, 0.888, -2.204], [-3.077, 3.553, -2.204], [-6.153, -1.776, -2.204], [-1.538, 6.217, -2.204], [-3.077, -1.776, -2.204], [-4.615, 0.888, -2.204], [-6.153, 3.553, -2.204], [-1.538, 0.888, -0.317], [-3.077, 3.553, -0.317], [-6.153, -1.776, -0.317], [-1.538, 6.217, -0.317], [-3.077, -1.776, -0.317], [-4.615, 0.888, -0.317], [-6.153, 3.553, -0.317], [-4.615, -2.664, 0.314], [-6.153, 0.0, 0.314], [-3.077, 0.0, 0.314], [-4.615, 2.664, 0.314], [0.0, 0.0, 0.314], [-1.538, 2.664, 0.314], [-3.077, 5.329, 0.314], [-4.615, -2.664, 2.206], [-6.153, 0.0, 2.206], [-3.077, 0.0, 2.206], [-4.615, 2.664, 2.206], [0.0, 0.0, 2.206], [-1.538, 2.664, 2.206], [-3.077, 5.329, 2.206], [-1.538, 0.888, 2.831], [-3.077, 3.553, 2.831], [-6.153, -1.776, 2.831], [-1.538, 6.217, 2.831], [-3.077, -1.776, 2.831], [-4.615, 0.888, 2.831], [-6.153, 3.553, 2.831], [-1.536, 0.889, 4.727], [-3.08, 3.556, 4.723], [-6.156, -1.779, 4.726], [-1.537, 6.215, 4.721], [-3.073, -1.774, 4.723], [-4.615, 0.889, 4.722], [-6.154, 3.557, 4.726], [-6.153, -3.553, 5.358], [-1.542, 4.438, 5.347], [-4.616, -0.892, 5.338], [-6.156, 1.778, 5.338], [-1.532, -0.89, 5.347], [-3.076, 1.78, 5.34], [-4.616, 4.447, 5.351], [-6.159, 1.78, 7.225], [-3.077, 1.783, 7.229], [-4.616, -0.892, 7.227], [-1.542, 4.438, 7.246], [-1.526, -0.89, 7.245], [-4.616, 4.452, 7.253], [-6.152, -3.553, 7.27], [-3.076, 0.001, 7.831], [-6.151, 0.006, 7.837], [-4.624, 2.664, 7.848], [-1.546, 2.664, 7.88], [-3.072, 5.331, 7.881], [-7.681, 2.658, 7.885], [-4.615, -2.655, 7.888], [-6.145, 0.016, 9.718], [-3.081, 0.001, 9.708], [-4.645, 2.656, 9.731], [-1.548, 2.666, 9.797], [-3.061, 5.335, 9.8], [-7.675, 2.65, 9.817], [-4.615, -2.644, 9.816], [-3.136, 1.758, 10.339], [-1.554, -0.866, 10.376], [-4.623, -0.83, 10.37], [-6.159, -3.565, 10.384], [-4.599, 4.405, 10.38], [-1.485, 4.462, 10.395], [-6.123, 1.746, 10.46], [-4.576, -2.64, 12.409], [-1.764, 2.611, 12.408], [-3.076, 5.287, 12.477], [-7.594, 2.684, 12.607], [-2.973, -0.079, 12.949], [-6.041, 0.07, 12.925], [-4.645, 3.307, 13.532], [-6.254, -2.898, 14.837], [-1.916, 6.218, 15.112], [-4.064, 0.765, 15.686], [-2.815, 3.419, 15.588], [-5.979, 2.949, 15.923], [-3.354, -2.196, 15.485], [-6.226, -0.704, 16.868], [-1.382, 0.442, 16.769], [-4.808, -3.55, 18.924], [-3.684, -0.896, 18.398], [-7.125, 1.664, 18.518], [-1.525, 2.744, 18.532], [-4.29, 1.99, 18.807], [-3.214, 5.071, 18.232], [-1.601, 0.264, 20.071], [-6.134, -0.662, 20.08], [-6.271, -3.145, 21.719], [-3.519, -2.35, 21.712], [-4.058, 0.56, 21.694], [-2.208, 5.918, 21.551], [-6.141, 2.523, 21.798], [-2.89, 3.162, 21.539], [-6.274, -0.652, 23.24], [-1.626, 0.161, 23.245], [-5.045, -3.611, 24.596], [-3.81, -1.04, 24.813], [-7.234, 1.595, 24.853], [-1.664, 2.674, 24.782], [-4.385, 1.846, 24.566], [-3.321, 4.97, 24.374]]}, "structure_relaxed_in_r2scan": {"lattice_angstrom": [[-1.538, 7.993, 0.0], [-6.153, -5.329, 0.0], [-3.226, -2.496, 41.796]], "species": ["Zr", "Zr", "Pb", "Pb", "Pb", "Pb", "Zr", "Zr", "Zr", "Zr", "Zr", "C", "C", "C", "C", "C", "C", "C", "Si", "Si", "Si", "Si", "Si", "Si", "Si", "C", "C", "C", "C", "C", "C", "C", "Si", "Si", "Si", "Si", "Si", "Si", "Si", "C", "C", "C", "C", "C", "C", "C", "Si", "Si", "Si", "Si", "Si", "Si", "Si", "C", "C", "C", "C", "C", "C", "C", "Si", "Si", "Si", "Si", "Si", "Si", "Si", "C", "C", "C", "C", "C", "C", "C", "Si", "Si", "Si", "Si", "Si", "Si", "Si", "C", "C", "C", "C", "C", "C", "C", "Si", "Si", "Si", "Si", "Si", "Si", "Si", "C", "C", "C", "C", "C", "C", "C", "Si", "Si", "Si", "Si", "Si", "Si", "Si", "C", "C", "C", "C", "C", "C", "C", "Si", "Si", "Si", "Si", "Si", "Si", "Si", "C", "C", "C", "C", "C", "C", "C", "Si", "Si", "Si", "Si", "Si", "Si", "Si", "Zr", "Zr", "Zr", "Zr", "Pb", "Zr", "Si", "Pb", "Pb", "Pb", "Zr", "Zr", "Zr", "Zr", "Zr", "Zr", "Pb", "Pb", "Pb", "Zr", "Zr", "Zr", "Zr", "Pb", "Zr", "Pb", "Pb", "Zr", "Zr", "Zr", "Zr", "Zr", "Pb", "Pb", "Pb", "Zr", "Zr"], "cartesian_positions_angstrom": [[-3.08, 1.732, -15.352], [-4.622, -2.634, -15.309], [-1.43, 6.228, -14.73], [-2.84, -0.776, -13.819], [-5.324, 2.916, -13.782], [-0.976, 3.171, -13.798], [-3.066, 1.766, -12.203], [-3.031, 5.046, -12.154], [-0.249, 0.084, -12.14], [-5.993, 0.162, -12.159], [-4.601, -2.656, -12.022], [-1.546, 6.215, -10.482], [-1.587, 0.89, -10.4], [-4.588, 0.921, -10.41], [-3.062, 3.507, -10.404], [-6.249, 3.59, -10.395], [-6.077, -1.712, -10.39], [-3.068, -1.874, -10.385], [-1.582, -0.919, -9.803], [-6.154, 1.824, -9.811], [-1.495, 4.418, -9.803], [-6.208, -3.494, -9.752], [-4.64, 4.366, -9.748], [-4.545, -0.868, -9.744], [-3.08, 1.774, -9.657], [-6.163, 1.778, -7.899], [-1.536, -0.896, -7.894], [-1.534, 4.448, -7.894], [-6.17, -3.533, -7.858], [-4.624, 4.416, -7.856], [-4.592, -0.882, -7.854], [-3.078, 1.776, -7.813], [-6.15, 0.004, -7.256], [-3.077, 5.324, -7.256], [-0.006, 0.003, -7.258], [-4.616, -2.664, -7.239], [-1.537, 2.681, -7.221], [-3.063, -0.01, -7.219], [-4.632, 2.657, -7.221], [-4.615, -2.665, -5.344], [-6.152, 0.002, -5.354], [-3.069, -0.003, -5.333], [-4.621, 2.659, -5.334], [-0.002, 0.001, -5.354], [-1.54, 2.672, -5.334], [-3.076, 5.327, -5.353], [-6.154, -3.552, -4.721], [-1.538, 4.445, -4.719], [-4.615, -0.888, -4.72], [-6.158, 1.775, -4.719], [-1.534, -0.891, -4.719], [-3.077, 1.776, -4.715], [-4.616, 4.44, -4.72], [-6.153, -3.553, -2.831], [-1.538, 4.441, -2.831], [-4.615, -0.888, -2.831], [-6.153, 1.776, -2.831], [-1.538, -0.888, -2.831], [-3.077, 1.776, -2.831], [-4.615, 4.441, -2.831], [-1.538, 0.888, -2.204], [-3.077, 3.553, -2.204], [-6.153, -1.776, -2.204], [-1.538, 6.217, -2.204], [-3.077, -1.776, -2.204], [-4.615, 0.888, -2.204], [-6.153, 3.553, -2.204], [-1.538, 0.888, -0.317], [-3.077, 3.553, -0.317], [-6.153, -1.776, -0.317], [-1.538, 6.217, -0.317], [-3.077, -1.776, -0.317], [-4.615, 0.888, -0.317], [-6.153, 3.553, -0.317], [-4.615, -2.664, 0.314], [-6.153, 0.0, 0.314], [-3.077, 0.0, 0.314], [-4.615, 2.664, 0.314], [0.0, 0.0, 0.314], [-1.538, 2.664, 0.314], [-3.077, 5.329, 0.314], [-4.615, -2.664, 2.206], [-6.153, 0.0, 2.206], [-3.077, 0.0, 2.206], [-4.615, 2.664, 2.206], [0.0, 0.0, 2.206], [-1.538, 2.664, 2.206], [-3.077, 5.329, 2.206], [-1.538, 0.888, 2.831], [-3.077, 3.553, 2.831], [-6.153, -1.776, 2.831], [-1.538, 6.217, 2.831], [-3.077, -1.776, 2.831], [-4.615, 0.888, 2.831], [-6.153, 3.553, 2.831], [-1.536, 0.89, 4.725], [-3.081, 3.554, 4.718], [-6.155, -1.778, 4.721], [-1.539, 6.214, 4.716], [-3.074, -1.775, 4.719], [-4.614, 0.888, 4.719], [-6.154, 3.558, 4.721], [-6.153, -3.55, 5.358], [-1.543, 4.436, 5.344], [-4.614, -0.892, 5.34], [-6.156, 1.78, 5.333], [-1.534, -0.889, 5.346], [-3.076, 1.78, 5.345], [-4.616, 4.445, 5.351], [-6.159, 1.782, 7.209], [-3.078, 1.784, 7.233], [-4.613, -0.891, 7.224], [-1.544, 4.435, 7.234], [-1.531, -0.888, 7.239], [-4.615, 4.449, 7.25], [-6.151, -3.547, 7.265], [-3.076, 0.004, 7.848], [-6.154, 0.01, 7.824], [-4.63, 2.662, 7.857], [-1.546, 2.667, 7.89], [-3.069, 5.33, 7.877], [-7.682, 2.66, 7.871], [-4.609, -2.654, 7.893], [-6.151, 0.021, 9.682], [-3.079, 0.007, 9.726], [-4.655, 2.655, 9.739], [-1.541, 2.667, 9.804], [-3.051, 5.331, 9.779], [-7.682, 2.648, 9.781], [-4.597, -2.648, 9.816], [-3.147, 1.77, 10.367], [-1.546, -0.875, 10.398], [-4.644, -0.811, 10.368], [-6.147, -3.579, 10.385], [-4.574, 4.397, 10.405], [-1.474, 4.481, 10.415], [-6.143, 1.731, 10.471], [-4.598, -2.571, 12.374], [-1.724, 2.631, 12.368], [-3.074, 5.276, 12.542], [-7.51, 2.692, 12.711], [-2.89, -0.036, 13.059], [-6.063, 0.004, 13.075], [-4.752, 3.401, 13.606], [-6.228, -2.892, 14.856], [-1.917, 6.266, 15.217], [-4.052, 0.803, 15.789], [-2.806, 3.452, 15.477], [-5.932, 2.989, 16.105], [-3.364, -2.152, 15.421], [-6.222, -0.706, 16.937], [-1.347, 0.489, 16.886], [-4.828, -3.549, 19.017], [-3.679, -0.909, 18.452], [-7.125, 1.657, 18.643], [-1.57, 2.783, 18.629], [-4.299, 2.004, 18.929], [-3.222, 5.082, 18.068], [-1.608, 0.286, 20.157], [-6.122, -0.698, 20.154], [-6.24, -3.161, 21.819], [-3.505, -2.36, 21.693], [-4.065, 0.549, 21.753], [-2.216, 5.898, 21.565], [-6.163, 2.482, 21.881], [-2.884, 3.144, 21.665], [-6.295, -0.649, 23.304], [-1.628, 0.132, 23.321], [-5.082, -3.64, 24.707], [-3.824, -1.104, 24.831], [-7.226, 1.585, 24.927], [-1.722, 2.671, 24.786], [-4.401, 1.768, 24.597], [-3.317, 4.976, 24.379]]}}], "notes_on_the_results": {"notes": ["the search could add or remove atoms at the chemical potentials given, as if from a reservoir, and the interface energy includes what that gained; had the two crystals been their only source, with pure elements left over, the same cells would give 0.97 J/m², or less if those elements reacted in turn"]}, "run_times": ["structure search with the learned potential PET-MAD, 2 runs (174 atoms): 715 to 1,073 s each on 16 vCPUs (AMD EPYC, Intel Xeon).", "r²SCAN relaxation in our DFT code (174 atoms): 373 s on 16 vCPUs (Intel Xeon).", "r²SCAN single point in our DFT code (174 atoms): 1,024 s on 16 vCPUs (Intel Xeon).", "structure search with the learned potential PET-MAD (163 atoms): 1,216 s on 16 vCPUs (AMD EPYC)."]}